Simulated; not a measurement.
{"formula": "LaCo2SnSb", "space_group": "P4/nmm", "property": "Mössbauer parameters", "of": {"nucleus": "121Sb"}, "method": {"name": "r²SCAN", "program": "dft", "known_error": "In our tests its isomer shifts missed 16 measured ones by 0.5 mm/s on average, and its quadrupole couplings missed 83 measured ones of various elements, three of them Sb's, by 10% in the median."}, "notes": ["The parameters are for atoms at rest. Velocities are for the γ ray of 37.13 keV. The coupling is eQVzz, for the ground level's tabulated quadrupole moment Q of −543 mb (Stone, IAEA, INDC(NDS)-0833, 2021).", "The hyperfine field rests on the calculated magnetic order, leaves out its orbital and dipolar parts, and isn't given as a value. At Sb in Pd₂MnSb it was 15% too large (Phys. Rev. C 13, OSTI 7362589).", "The isomer shift is against InSb, from the density at the nucleus by a straight line that is fitted to the measured shifts of 16 sites. In our tests that line put InSb itself at +0.47 mm/s, and not at zero. How well it ranks similar crystals hasn't been tested.", "Spin–orbit coupling is left out, which can move the gradients at and beside Sn and Sb. In our tests it moved some heavy elements' by next to nothing, and Bi's in Bi₂Se₃ by over half.", "The gradients are those of the magnetic state, whose order, uneven filling of the orbitals or slight distortion can give a site a gradient or an asymmetry that the structure's symmetry forbids.", "The remaining notes are on the crystal's structure and ground state.", "r²SCAN puts the magnetic metals Cr, Fe and Co too low in energy beside many of their compounds, so one that has been made can seem unstable, most of all where that element is among its competing phases. r²SCAN puts grey tin, the reference for Sn, about 0.1 eV per atom too far below white tin, the metal (against the real difference in Mehl et al., arXiv:2010.07168). So a metal's formation energy can be about 0.1 eV too high for each Sn atom, as our fit to measured intermetallics also finds, with a wide scatter. That changes its energy above the hull only where elemental Sn is a competing phase.", "r²SCAN can give a metal moments that are too large, or that the real one lacks, and can choose the wrong order."], "caution": "The crystal's structure or ground state is in some doubt; see the notes after the results.", "structure": {"origin_choice": 2, "cell": {"a": 4.43, "c": 10.188}, "sites": [["La", "2c", 0.25, 0.25, 0.2406], ["Co", "2a", 0.75, 0.25, 0], ["Co", "2c", 0.25, 0.25, 0.6285], ["Sn", "2b", 0.75, 0.25, 0.5], ["Sb", "2c", 0.25, 0.25, 0.8728]], "relaxed_in": "r²SCAN", "starting_structure": "a calculated one from the Open Quantum Materials Database"}, "values": {"sites": {"Sb": {"isomer_shift_mm_per_s": 2.29, "quadrupole_coupling_mm_per_s": 0.42, "Vzz_1e21_V_per_m2": -0.95, "asymmetry": 0, "Vzz_axis": "along c (towards a neighbouring Co)", "contact_hyperfine_field_T": null}}}, "ground_state": {"method": "r²SCAN", "program": "dft", "energy_above_hull_meV_per_atom": 197, "magnetic_order": "antiferromagnetic", "kind_of_order_is_decided_in_this_method": false}, "notes_on_the_results": {"notes": ["At Sb the calculation gives a contact hyperfine field of size 12.5 T.", "By Löwdin's projections, Sb's valence shell holds 1.52 s and 3.72 p electrons, of which the p orbital along the axis of Vzz holds 1.23 electrons, and the two across it 1.24 each on average. These counts move charge from anions to cations, so they compare only between sites with like neighbours, and to about 0.03 electron. In our tests an imbalance of under 0.2 electron followed the gradient poorly. In a few test crystals an s electron was worth about −19 mm/s of shift, and a p electron +1.", "The remaining notes are on the crystal's structure and ground state.", "The magnetic order is undecided, since the lowest states are too close to rank with confidence."]}, "run_times": {"this_property": ["r²SCAN single point with electric field gradients, 2 runs (20 atoms, spin-polarised): 60 s (256 k-points) and 88 s (484 k-points) on 16 vCPUs.", "r²SCAN single point (20 atoms, 256 k-points, spin-polarised): 61 s on 16 vCPUs (AMD EPYC).", "Together these used 56 vCPU-minutes."]}}